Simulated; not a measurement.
{"series": "Ions by the loss of MeCp from Mn(MeCp)(CO)ₙ, in the gas", "what_changes": "the number of CO ligands, n", "about": "These values are gathered from the members' own records, and the series may have further members that aren't given here. A pair of members is compared in the methods that have both. The methods disagree on it if two put it in opposite orders, each by more than any stated margin, and it's otherwise too close to tell if one is within that margin. Signs are counted likewise. A percentage is null where the mean size is within the margin. Agreement between methods doesn't show that they're right.", "quantities": [{"quantity": "the threshold at 0 K of dissociative attachment, with the electron on what is lost, in eV", "methods_and_checks": ["A threshold is the least energy that an electron has to bring for the parts at rest, with no barrier or resonance calculated, and a negative one means that the step gives out energy. Single points in PySCF, in a triple-zeta basis with diffuse functions (quadruple zeta for CCSD(T)), on ωB97X-D3(BJ) structures, with a shared spin–orbit shift and, unless the value is vertical, zero-point energy. A member may never have been made. Each ion has the lowest form that any start reached. Other isomers weren't searched for, and may lie lower. Thresholds of attachment aren't checked against measurements."], "members": [{"member": "e⁻ + Mn(MeCp) → Mn + MeCp⁻", "ωB97M-V": 0.47, "PBE0-D3(BJ)": 0.93, "r²SCAN-D4": 1.24, "B2GP-PLYP-D3(BJ)": 0.59, "CCSD(T)": 0.81}, {"member": "e⁻ + Mn(MeCp)(CO) → Mn(CO) + MeCp⁻", "note": "Mn(CO) has its CO only loosely held, 4.1 Å from Mn at the nearest, with no true bond. In the reference determinant of CCSD(T), Mn(MeCp)(CO) is a mixture of spins (⟨S²⟩ is 6.59, against 6.00 for a pure quintet), which makes CCSD(T) and B2GP-PLYP-D3(BJ) less sure.", "ωB97M-V": 1.14, "PBE0-D3(BJ)": 1.72, "r²SCAN-D4": 2.33, "B2GP-PLYP-D3(BJ)": 0.92, "CCSD(T)": 1.27}, {"member": "e⁻ + Mn(MeCp)(CO)2 → Mn(CO)2 + MeCp⁻", "note": "The methods disagree on the spin of Mn(MeCp)(CO)2: the singlet is lower in B2GP-PLYP-D3(BJ), by up to 0.26 eV. The relaxed Mn(MeCp)(CO)2 is taken as the triplet in every method. In the reference determinant of B2GP-PLYP-D3(BJ), Mn(MeCp)(CO)2 is a mixture of spins (⟨S²⟩ is 2.27, against 2.00 for a pure triplet), which makes B2GP-PLYP-D3(BJ) less sure. Its own record has more doubts.", "ωB97M-V": 2.11, "PBE0-D3(BJ)": 1.76, "r²SCAN-D4": 1.97, "B2GP-PLYP-D3(BJ)": 2.15}, {"member": "e⁻ + Mn(MeCp)(CO)3 → Mn(CO)3 + MeCp⁻", "note": "The double hybrid lies 1.48 eV outside the other functionals' range for this value. Either side may be wrong, as where one determinant describes a species badly. In the reference determinant of B2GP-PLYP-D3(BJ), Mn(CO)3 is a mixture of spins (⟨S²⟩ is 4.45, against 3.75 for a pure quartet), which makes B2GP-PLYP-D3(BJ) less sure.", "ωB97M-V": 3.04, "PBE0-D3(BJ)": 2.86, "r²SCAN-D4": 3.3, "B2GP-PLYP-D3(BJ)": 4.78}], "agreement": {"margin": 0.05, "all methods": {"on_each_member's_sign": {"agree": 4, "disagree": 0}, "on_each_pair's_order": {"agree": 5, "disagree": 1}}, "PBE0-D3(BJ) against ωB97M-V": {"on_each_member's_sign": {"agree": 4, "disagree": 0}, "on_each_pair's_order": {"agree": 5, "disagree": 0, "too_close_to_tell": 1}, "mean_difference": 0.128, "mean_absolute_difference_as_percent_of_the_mean_size": 23.2, "mean_absolute_difference_in_changes_between_members_as_percent_of_their_mean_size": 39.5}, "r²SCAN-D4 against ωB97M-V": {"on_each_member's_sign": {"agree": 4, "disagree": 0}, "on_each_pair's_order": {"agree": 5, "disagree": 1}, "mean_difference": 0.52, "mean_absolute_difference_as_percent_of_the_mean_size": 34.9, "mean_absolute_difference_in_changes_between_members_as_percent_of_their_mean_size": 51.8}, "B2GP-PLYP-D3(BJ) against ωB97M-V": {"on_each_member's_sign": {"agree": 4, "disagree": 0}, "on_each_pair's_order": {"agree": 6, "disagree": 0}, "mean_difference": 0.42, "mean_absolute_difference_as_percent_of_the_mean_size": 31.4, "mean_absolute_difference_in_changes_between_members_as_percent_of_their_mean_size": 68.7}, "CCSD(T) against ωB97M-V": {"on_each_member's_sign": {"agree": 2, "disagree": 0}, "on_each_pair's_order": {"agree": 1, "disagree": 0}, "mean_difference": 0.235, "mean_absolute_difference_as_percent_of_the_mean_size": 29.2, "mean_absolute_difference_in_changes_between_members_as_percent_of_their_mean_size": 31.3}}}, {"quantity": "the threshold at 0 K of dissociative ionisation, in eV", "methods_and_checks": ["A threshold is the least energy that an electron has to bring for the parts at rest, with no barrier or resonance calculated, and a negative one means that the step gives out energy. Single points in PySCF, in a triple-zeta basis with diffuse functions (quadruple zeta for CCSD(T)), on ωB97X-D3(BJ) structures, with a shared spin–orbit shift and, unless the value is vertical, zero-point energy. A member may never have been made. Each ion has the lowest form that any start reached. Other isomers weren't searched for, and may lie lower. The check that follows covers only the members that are marked as within it. On 16 measured thresholds of dissociative ionisation (of halomethanes, three hydrides and three carbonyls), ωB97M-V is off by a mean of 0.25 eV (2.1%), which passes the limit of 3% that was set beforehand, as do its trends."], "members": [{"member": "e⁻ + Mn(MeCp) → Mn⁺ + MeCp + 2 e⁻", "ωB97M-V": 9.63, "PBE0-D3(BJ)": 9.6, "r²SCAN-D4": 9.7, "B2GP-PLYP-D3(BJ)": 9.61, "CCSD(T)": 9.87}, {"member": "e⁻ + Mn(MeCp)(CO) → Mn(CO)⁺ + MeCp + 2 e⁻", "note": "CCSD(T) is unsure, since its triples move it by 0.62 eV for this value. In the reference determinant of CCSD(T), Mn(MeCp)(CO) is a mixture of spins (⟨S²⟩ is 6.59, against 6.00 for a pure quintet), which makes CCSD(T) and B2GP-PLYP-D3(BJ) less sure.", "ωB97M-V": 9.86, "PBE0-D3(BJ)": 9.87, "r²SCAN-D4": 10.24, "B2GP-PLYP-D3(BJ)": 9.41, "CCSD(T)": 9.86}, {"member": "e⁻ + Mn(MeCp)(CO)2 → Mn(CO)2⁺ + MeCp + 2 e⁻", "note": "The methods disagree on the spin of Mn(MeCp)(CO)2: the singlet is lower in B2GP-PLYP-D3(BJ), by up to 0.26 eV. The relaxed Mn(MeCp)(CO)2 is taken as the triplet in every method. In the reference determinant of B2GP-PLYP-D3(BJ), Mn(MeCp)(CO)2 is a mixture of spins (⟨S²⟩ is 2.27, against 2.00 for a pure triplet), which makes B2GP-PLYP-D3(BJ) less sure.", "ωB97M-V": 9.86, "PBE0-D3(BJ)": 9.97, "r²SCAN-D4": 10.68, "B2GP-PLYP-D3(BJ)": 10.3}, {"member": "e⁻ + Mn(MeCp)(CO)3 → Mn(CO)3⁺ + MeCp + 2 e⁻", "note": "It's within the check. The double hybrid lies 0.80 eV outside the other functionals' range for this value. Either side may be wrong, as where one determinant describes a species badly.", "ωB97M-V": 10.88, "PBE0-D3(BJ)": 11.08, "r²SCAN-D4": 12.1, "B2GP-PLYP-D3(BJ)": 12.9}], "agreement": {"margin": 0.05, "all methods": {"on_each_member's_sign": {"agree": 4, "disagree": 0}, "on_each_pair's_order": {"agree": 4, "disagree": 1, "too_close_to_tell": 1}}, "PBE0-D3(BJ) against ωB97M-V": {"on_each_member's_sign": {"agree": 4, "disagree": 0}, "on_each_pair's_order": {"agree": 5, "disagree": 0, "too_close_to_tell": 1}, "mean_difference": 0.0725, "mean_absolute_difference_as_percent_of_the_mean_size": 0.9, "mean_absolute_difference_in_changes_between_members_as_percent_of_their_mean_size": 21.1}, "r²SCAN-D4 against ωB97M-V": {"on_each_member's_sign": {"agree": 4, "disagree": 0}, "on_each_pair's_order": {"agree": 5, "disagree": 0, "too_close_to_tell": 1}, "mean_difference": 0.622, "mean_absolute_difference_as_percent_of_the_mean_size": 6.2, "mean_absolute_difference_in_changes_between_members_as_percent_of_their_mean_size": 103.7}, "B2GP-PLYP-D3(BJ) against ωB97M-V": {"on_each_member's_sign": {"agree": 4, "disagree": 0}, "on_each_pair's_order": {"agree": 4, "disagree": 1, "too_close_to_tell": 1}, "mean_difference": 0.498, "mean_absolute_difference_as_percent_of_the_mean_size": 7.3, "mean_absolute_difference_in_changes_between_members_as_percent_of_their_mean_size": 209.9}, "CCSD(T) against ωB97M-V": {"on_each_member's_sign": {"agree": 2, "disagree": 0}, "on_each_pair's_order": {"agree": 0, "disagree": 0, "too_close_to_tell": 1}, "mean_difference": 0.12, "mean_absolute_difference_as_percent_of_the_mean_size": 1.2, "mean_absolute_difference_in_changes_between_members_as_percent_of_their_mean_size": 104.3}}}, {"quantity": "the threshold at 0 K of dissociative attachment, with the electron on what remains, in eV", "methods_and_checks": ["A threshold is the least energy that an electron has to bring for the parts at rest, with no barrier or resonance calculated, and a negative one means that the step gives out energy. Single points in PySCF, in a triple-zeta basis with diffuse functions (quadruple zeta for CCSD(T)), on ωB97X-D3(BJ) structures, with a shared spin–orbit shift and, unless the value is vertical, zero-point energy. A member may never have been made. Each ion has the lowest form that any start reached. Other isomers weren't searched for, and may lie lower. Thresholds of attachment aren't checked against measurements."], "members": [{"member": "e⁻ + Mn(MeCp)(CO) → Mn(CO)⁻ (rearranged) + MeCp", "note": "Mn(CO)⁻ has 1 new Mn–C contact at a bonding distance (2.06 Å). So this value isn't comparable with an intact ion's. In the reference determinant of CCSD(T), Mn(MeCp)(CO) is a mixture of spins (⟨S²⟩ is 6.59, against 6.00 for a pure quintet), which makes CCSD(T) and B2GP-PLYP-D3(BJ) less sure. In ωB97M-V, Mn(CO)⁻ is a mixture of spins (⟨S²⟩ is 6.78, against 6.00 for a pure quintet), and no energy is corrected for that.", "ωB97M-V": 2.58, "PBE0-D3(BJ)": 2.71, "r²SCAN-D4": 2.86, "B2GP-PLYP-D3(BJ)": 2.57, "CCSD(T)": 2.79}, {"member": "e⁻ + Mn(MeCp)(CO)2 → Mn(CO)2⁻ + MeCp", "note": "The methods disagree on the spin of Mn(MeCp)(CO)2: the singlet is lower in B2GP-PLYP-D3(BJ), by up to 0.26 eV. The relaxed Mn(MeCp)(CO)2 is taken as the triplet in every method. The methods disagree on the spin of Mn(CO)2⁻: the quintet is lower in ωB97M-V, by up to 0.03 eV. The relaxed Mn(CO)2⁻ is taken as the triplet in every method. Its own record has more doubts.", "ωB97M-V": 3.0, "PBE0-D3(BJ)": 2.6, "r²SCAN-D4": 2.79, "B2GP-PLYP-D3(BJ)": 3.53}, {"member": "e⁻ + Mn(MeCp)(CO)3 → Mn(CO)3⁻ + MeCp", "note": "The methods disagree on the spin of Mn(CO)3⁻: the singlet is lower in B2GP-PLYP-D3(BJ), by up to 0.24 eV. The relaxed Mn(CO)3⁻ is taken as the triplet in every method. The double hybrid lies 2.26 eV outside the other functionals' range for this value. Either side may be wrong, as where one determinant describes a species badly. Its own record has more doubts.", "ωB97M-V": 3.54, "PBE0-D3(BJ)": 3.05, "r²SCAN-D4": 3.14, "B2GP-PLYP-D3(BJ)": 5.8}], "agreement": {"margin": 0.05, "all methods": {"on_each_member's_sign": {"agree": 3, "disagree": 0}, "on_each_pair's_order": {"agree": 2, "disagree": 1}}, "PBE0-D3(BJ) against ωB97M-V": {"on_each_member's_sign": {"agree": 3, "disagree": 0}, "on_each_pair's_order": {"agree": 2, "disagree": 1}, "mean_difference": -0.253, "mean_absolute_difference_as_percent_of_the_mean_size": 11.2, "mean_absolute_difference_in_changes_between_members_as_percent_of_their_mean_size": 64.6}, "r²SCAN-D4 against ωB97M-V": {"on_each_member's_sign": {"agree": 3, "disagree": 0}, "on_each_pair's_order": {"agree": 2, "disagree": 1}, "mean_difference": -0.11, "mean_absolute_difference_as_percent_of_the_mean_size": 9.8, "mean_absolute_difference_in_changes_between_members_as_percent_of_their_mean_size": 70.8}, "B2GP-PLYP-D3(BJ) against ωB97M-V": {"on_each_member's_sign": {"agree": 3, "disagree": 0}, "on_each_pair's_order": {"agree": 3, "disagree": 0}, "mean_difference": 0.927, "mean_absolute_difference_as_percent_of_the_mean_size": 30.7, "mean_absolute_difference_in_changes_between_members_as_percent_of_their_mean_size": 236.5}}}]}